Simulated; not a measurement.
{"formula": "MgCdO2", "space_group": "R3m", "property": "dielectric response", "method": {"name": "r²SCAN perturbation theory, at 0 K", "program": "dft", "known_error": "In our tests against measurements, in r²SCAN, electronic permittivities of main-group and closed-shell compounds were typically 4% too high (65 crystals), and static ones under 20 were 4% off (85, mostly measured at room temperature)."}, "notes": ["In our tests on crystals that have gaps under 1.5 eV and no Pb or Bi, the electronic permittivity was up to 40% off.", "The indices and the reflectance, at normal incidence, hold well below the gap and above the vibrations, and the polarisability is by Clausius and Mossotti's relation. A single permittivity is a mean over directions, and the single index and the reflectance follow from the mean electronic permittivity. The principal indices are listed lowest first, and the birefringence is their spread.", "Tensors have x along a and y in the plane of a and b, and a Born tensor is that of the atom at its site's listed position, with a row for each direction of the field. An element's sites are numbered in the structure's order.", "The listed frequencies are harmonic, at Γ and transverse, with each degenerate set given once. Stability away from Γ wasn't calculated.", "The static permittivity is for a cell that keeps its shape, so it leaves out any part from a piezoelectric strain.", "The remaining notes are on the crystal's structure and ground state.", "The gap of an oxide of Zn, Cd, In or tetravalent Sn in r²SCAN is often half the real one."], "caution": "Some of these results are doubtful; see the notes after them.", "values": {"static_permittivity": 7.68, "electronic_permittivity": 3.99, "ionic_permittivity": 3.69, "refractive_index": 2.0, "principal_refractive_indices": [1.994, 1.999, 1.999], "birefringence": 0.006, "reflectance_below_the_gap": 0.111, "electronic_polarisability_Å3_per_formula_unit": 6.65, "static_permittivity_tensor": [[7.99, 0, 0], [0, 7.99, 0], [0, 0, 7.06]], "electronic_permittivity_tensor": [[4.0, 0, 0], [0, 4.0, 0], [0, 0, 3.97]], "born_charges_e": [{"site": "Mg", "mean": 1.93, "tensor": [[1.84, 0, 0], [0, 1.84, 0], [0, 0, 2.12]]}, {"site": "Cd", "mean": 2.1, "tensor": [[2.17, 0, 0], [0, 2.17, 0], [0, 0, 1.97]]}, {"site": "O1", "mean": -1.9, "tensor": [[-1.81, 0, 0], [0, -1.81, 0], [0, 0, -2.09]]}, {"site": "O2", "mean": -2.14, "tensor": [[-2.21, 0, 0], [0, -2.21, 0], [0, 0, -2.0]]}], "infrared_active_frequencies_cm-1": [88, 303, 378, 439, 468, 567], "permittivity_that_each_adds": [0.12, 0.21, 1.73, 0.81, 0.64, 0.18], "other_optical_frequencies_cm-1": [], "highest_polar_longitudinal_frequency_cm-1": 651}, "structure": {"cell": {"a": 3.37, "c": 17.02}, "sites": [["Mg", "3a", 0, 0, 0], ["Cd", "3a", 0, 0, 0.4965], ["O", "3a", 0, 0, 0.3676], ["O", "3a", 0, 0, 0.8858]], "relaxed_in": "r²SCAN", "starting_structure": "a calculated one from the Alexandria database"}, "ground_state": {"method": "r²SCAN", "program": "dft", "energy_above_hull_meV_per_atom": 153, "magnetic_order": "none"}, "notes_on_the_results": {"notes": ["The least direct gap is only 1.22 eV in r²SCAN, whose gaps are usually too narrow, so the electronic permittivity and the figures that grow with it may be too large. In our tests r²SCAN's ε∞ was 7% above measurement in GaAs, but 29% in Cu₂O, whose band edge has d states.", "Of the 3.69 that the ions add to the mean permittivity, 1.73 comes from the vibration at 378 cm⁻¹ (kinetic energy 89% O), 0.81 from that at 439 cm⁻¹ (61% O and 38% Mg) and 0.64 from that at 468 cm⁻¹ (67% O and 32% Mg). The lowest vibration that adds 0.1 or more is at 88 cm⁻¹ (46% Mg, 31% O and 23% Cd), and adds 0.12. The polar vibrations' mean frequency, weighted by what each adds and taken over inverse squares, is 312 cm⁻¹.", "The lowest optical vibration's kinetic energy is 46% Mg, 31% O and 23% Cd, and the highest one's 82% O and 18% Mg.", "The remaining notes are on the crystal's structure and ground state.", "Another structure of this formula, one from OQMD in space group R-3m, lies 95 meV per atom below the crystal."]}, "run_times": {"this_property": ["r²SCAN DFPT Γ-point phonons, permittivity and Born charges with their ground state (4 atoms, 500 k-points, further k-points of its own for the field's response): 18 s on 16 vCPUs (Intel Xeon)."]}}